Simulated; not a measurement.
{"formula": "Y2PdIn8", "space_group": "P4/mmm", "property": "plasma frequency and Fermi velocity", "method": {"name": "r²SCAN", "program": "The DFT code and BoltzTraP2 26.3.1", "known_error": "In our tests on 28 metals, its plasma frequencies missed the measured ones by 13% in the median and were mostly too high, most of all in the magnets Fe and FeSn, at 1.7 and 2.6 times the measured."}, "notes": ["BoltzTraP2 interpolated the bands from 1320 irreducible k-points. The sums over the Fermi surface are at 300 K, without spin–orbit coupling. The plasma frequency is Drude's, unscreened. All electrons are taken to have one mean free path λ, which isn't calculated. Correlations that make electrons heavier are left out."], "structure": {"cell": {"a": 4.663, "c": 12.032}, "sites": [["Y", "2g", 0, 0, 0.3122], ["Pd", "1a", 0, 0, 0], ["In", "2e", 0, 0.5, 0.5], ["In", "2h", 0.5, 0.5, 0.3082], ["In", "4i", 0, 0.5, 0.1258]], "relaxed_in": "r²SCAN", "starting_structure": "a calculated one from the Open Quantum Materials Database"}, "values": {"plasma_frequency_eV": 4.93, "rms_fermi_velocity_1e5_m_per_s": 7.73, "resistivity_times_mean_free_path_1e-16_ohm_m2": 16.6, "lowest_plasma_frequency_eV": 3.65, "highest_plasma_frequency_eV": 5.45, "resistivity_times_mean_free_path_along_best_axis_1e-16_ohm_m2": 13.8, "resistivity_times_mean_free_path_along_worst_axis_1e-16_ohm_m2": 27.2}, "ground_state": {"method": "r²SCAN", "program": "dft", "energy_above_hull_meV_per_atom": 2, "magnetic_order": "none"}, "notes_on_the_results": {"notes": ["The plasma frequency is 5.45 eV in the ab plane and 3.65 along c, with a root mean square of 4.93. On their own k-mesh, these sums have 0.37 states per eV and atom at the Fermi level.", "The resistivity times λ is 13.8 × 10⁻¹⁶ Ω m² in the ab plane and 27.2 along c, with a harmonic mean of 16.6."]}, "run_times": {"this_property": ["r²SCAN single point with band energies (11 atoms, 196 k-points, bands at 40 k-points): 23 s on 4 vCPUs (AMD EPYC).", "r²SCAN single point with band energies, 8 runs (11 atoms, 196 k-points): from 10 s (bands at 92 k-points) to 38 s (bands at 1,320 k-points) on 16 vCPUs (AMD EPYC), summing to 2.8 min.", "BoltzTraP2, band interpolation and Boltzmann transport, 5 runs (11 atoms): from 9 s (7 bands, 40 irreducible k-points) to 20 s (7 bands, 1,320 irreducible k-points) on 4 vCPUs (Intel Xeon), summing to 56 s.", "Together these used 49 vCPU-minutes."]}}